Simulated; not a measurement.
{"title": "F• breaking the last Si–O back bond of (*O)SiF₃, from the Si side, on α-quartz SiO₂(0001) with 9.7 F per nm² (after 1 HF)", "sort": "a radical's attack on the last back bond", "process": "chemical etching, by neutral molecules or atoms in a vacuum, with no ions, light or solvent", "equation": "(*O)SiF₃ + F(g) → *O• + SiF₄(g)", "notation": "A star marks an atom that is bound to the rest of the solid, a dot a dangling bond, and (g) one molecule or atom in the gas.", "surface": "α-quartz SiO₂(0001) with 9.7 F per nm². The surface had already been through (*O)₂SiF₂ + HF(g) → (*O)SiF₃ + *OH. Each earlier step gave the lowest such product that a search found, whatever its barrier.", "molecules": ["F, fluorine atom"], "series": [{"series": "A radical breaks one of a surface atom's bonds (the surface: α-quartz SiO₂(0001) with 9.7 F per nm²; the site: 1; the bond: to *O (a back bond); the atom's end groups: F₃; the atom's bonds to the solid: 1; the atom that the radical attacks: the reacting one; the earlier steps: 1 × HF)", "what_changes": "the etchant", "here": "F"}, {"series": "A radical breaks one of a surface atom's bonds (the etchant: F; the atom's end groups: F₃; the atom's bonds to the solid: 1; the atom that the radical attacks: the reacting one; the earlier steps: 1 × HF; the kind of bond: one to the solid)", "what_changes": "the surface and its site", "here": "α-quartz SiO₂(0001) with 9.7 F per nm²; site 1; (*O)SiF₃; bond to *O (a back bond)"}, {"series": "A radical breaks one of a surface atom's bonds (the etchant: F; the surface: α-quartz SiO₂(0001) with 9.7 F per nm²; the site: 1; the atom's end groups at first: F₂; the atom that the radical attacks: the reacting one; the kind of bond: one to the solid; the earlier steps' gas: HF)", "what_changes": "the number of earlier steps on that atom", "here": "1, (*O)SiF₃, bond to *O (a back bond)"}], "method": {"slab": "The slab was cut from the bulk crystal, with five planes of Si. Its lowest layers are held at the bulk's places, and their cut bonds are capped with OH. Its top was annealed with the learned potential PET-MAD-S 1.6, and r²SCAN+rVV10 then chose among several forms. For this record DFT relaxed all but the 56 held atoms of the slab's 135 (Si₃₅H₁₅O₇₀F₁₅), in a periodic cell of 12.88 by 12.88 Å at 120° (1.44 nm²) that is 25 Å high.", "dft": "Plane-wave PAW DFT, with a cutoff of 570 eV (around which the plane waves fade out), the Γ point alone, Gaussian smearing of 0.01 eV and a dipole correction. Each gas is one molecule in a box, at the same cutoff. Structures were converged on r²SCAN+rVV10's own forces, to 0.03 eV/Å unless a doubt says otherwise, by our optimiser, in which a learned potential only chooses the next point. Each energy is then a single point with a search for lower electronic states, magnetic ones included. The values in HSE06-D3(BJ), rev-vdW-DF2 and RPBE are such single points on r²SCAN+rVV10's structures, and not those methods' own minima or saddles. RPBE has no dispersion term, so can put a state that dispersion binds, as it does a large adsorbed molecule, far too high.", "search": "Paths were searched with the potential PET-MAD (PET-MAD-S 1.6, learned from r²SCAN without spin), with D3(BJ) added. From 1 choice of reacting atoms it relaxed 96 poses with the bonds half made, tried to climb from 2 of them to saddles, and drove the bonds from 10 other starts, and found 12 paths, repeats included. 2 of the lowest paths were then tried in DFT. The record gives one that runs downhill from the gas if there is one, and otherwise the lowest, preferring those without side reactions. Each saddle has a negative curvature in DFT, and was followed down on both sides. A lower path, or another reaction altogether, may exist. Any barrier between the gas and the path's start wasn't searched for in DFT. Beside those counts, a second search from 22 new starts, with another learned potential, offered DFT no further path. Paths that begin after some other reaction were refused. The lowest product was also sought by a second search, from new starts. In a further try DFT led the etchant to the bond along 5 open lines, which PET-MAD had helped to choose. On a line, one of the etchant's atoms was held near points 0.2 Å apart while the rest relaxed roughly, and was then let go. Saddles were sought freely from the humps of any line that ended as asked. Of 5 starts, 4 gave the step's new bonds with no other change, and none took the etchant to another atom or bond. That gave no sound path that is over 0.1 eV lower.", "clusters": "A value “on a cluster” is the slab's in HSE06-D3(BJ), plus the named method's less HSE06-D3(BJ)'s on H3F4OSi2, which is cut from each structure around the reacting atoms, with H on its 3 cut bonds. A gas is its own cluster. Those runs are the DFT code's, all-electron and scalar-relativistic, with the functionals in x2c-TZVPPall with added diffuse functions, and with no counterpoise correction. CCSD(T) is on restricted Hartree–Fock orbitals, with a frozen core and frozen natural orbitals, in x2c-TZVPPall, and MP2 adds the step to x2c-QZVPPall with diffuse functions, without extrapolating. Whatever the cluster leaves out, such as most of a molecule's binding by dispersion, stays the hybrid's. As a test of the cut, the change from r²SCAN+rVV10 to HSE06-D3(BJ) in the barrier differs by 0.03 eV between cluster and slab, or 16% of that value.", "zero_point_terms": "They are harmonic, from the vibrations of 7 atoms at and around the reacting bonds, with all the others held.", "warnings": "The optimiser's points go through the program's interface for dynamics, which can warn of a trajectory's energy whenever the search jumps to an unrelated structure. A real change of electronic state at a given structure shows against its single point, and is then listed as a doubt."}, "known_errors": ["For five abstractions of H from silanes and germane by H or Br atoms in the gas, whose measured activation energies are 0.03 to 0.22 eV, r²SCAN+rVV10 and HSE06-D3(BJ) gave no barrier, and CCSD(T) on r²SCAN+rVV10's paths was 67% too low, so all missed our mark. The highest step of one atom's removal didn't predict the measured activation energies of eight whole etches of Si and SiO₂, and missed our mark. Three of those, all by halogens or their atoms, had a stage for which no path to a stable product was found, and the other five were off by 0.8 eV on average (about 80%).", "In a random 44 steps with a whole barrier, a harder search from another seed moved that by a mean 0.04 eV (3%), and lowered no highest saddle by over 0.05 eV, but in two it found only a barrier 0.3 or 0.5 eV (5 or 48%) higher. Of eight with a partial or stray path, it lowered one by 1.05 eV (75% of those barriers' mean). Of 11 with no barrier, it gave a saddle in one. ", "Energies are electronic ones, extrapolated to no smearing, with no zero-point, thermal or entropy terms and no spin–orbit coupling. They hold for this slab and coverage, and the slab's size wasn't varied for this case.", "A surface that earlier steps prepared may not be in its lowest form. ", "A radical's barrier depends on the side from which it comes, and even a harder search can miss the best side. "], "doubts": ["Semilocal DFT spreads an unpaired electron too widely, which usually lowers a radical's barriers, and can remove them."], "reacting_bonds": {"mechanism_searched": "The radical binds to the reacting Si atom, and the bond parts. An attack on the bond's other atom is another step.", "site_and_mechanism": "directly", "bonds_to_form": ["Si85–F136"], "bonds_to_break": ["Si85–O78"]}, "outcome": "One saddle was found on the path. The step's largest rise is from the path's end to the products apart.", "values": [{"quantity": "barrier", "definition": "The energy of the saddle less that of the path's start. That minimum lies above the reactants apart in CCSD(T) on a cluster, so there the rise from the gas is larger.", "eV": {"r²SCAN+rVV10": 0.19, "CCSD(T) on a cluster": 0.72, "HSE06-D3(BJ)": 0.44, "rev-vdW-DF2": -0.03, "RPBE": 0.17, "ωB97M-V on a cluster": 0.51}, "agreement": "The slab's 3 methods with dispersion lie on both sides of zero, and span 0.47 eV, or 247% of r²SCAN+rVV10's value.", "zero_point_term_to_add_eV": {"r²SCAN+rVV10": -0.01}}, {"quantity": "saddle's energy from the gas", "definition": "The energy of the saddle less that of the reactants apart. It's negative where the saddle lies below the gas's level.", "eV": {"r²SCAN+rVV10": 0.06, "CCSD(T) on a cluster": 0.76, "HSE06-D3(BJ)": 0.43, "rev-vdW-DF2": -0.2, "RPBE": 0.16, "ωB97M-V on a cluster": 0.49}, "agreement": "The slab's 3 methods with dispersion disagree on the sign, and span 0.63 eV. RPBE, without dispersion, has the same sign as r²SCAN+rVV10.", "zero_point_term_to_add_eV": {"r²SCAN+rVV10": 0.0}}, {"quantity": "reverse barrier", "definition": "The energy of the saddle less that of the path's end.", "eV": {"r²SCAN+rVV10": 1.17, "CCSD(T) on a cluster": 1.58, "HSE06-D3(BJ)": 1.32, "rev-vdW-DF2": 1.1, "RPBE": 1.44, "ωB97M-V on a cluster": 1.39}, "agreement": "The slab's 3 methods with dispersion span 0.22 eV, or 19% of r²SCAN+rVV10's value.", "zero_point_term_to_add_eV": {"r²SCAN+rVV10": -0.02}}, {"quantity": "largest rise", "definition": "Each method's own largest rise from one state to a later one, between the reactants and the products, among the states that it calculated. In r²SCAN+rVV10 it's from the path's end to the products apart.", "eV": {"r²SCAN+rVV10": 0.49, "CCSD(T) on a cluster": 0.76, "HSE06-D3(BJ)": 0.44, "rev-vdW-DF2": 0.35, "RPBE": 0.17, "ωB97M-V on a cluster": 0.51}, "agreement": "The slab's 3 methods with dispersion span 0.14 eV, or 29% of r²SCAN+rVV10's value.", "zero_point_term_to_add_eV": {"r²SCAN+rVV10": -0.02}}, {"quantity": "adsorption energy", "definition": "The energy of the path's start less that of the reactants apart. It's negative where the gas binds, before it reacts. Only places near the reacting sites were searched.", "eV": {"r²SCAN+rVV10": -0.13, "CCSD(T) on a cluster": 0.04, "HSE06-D3(BJ)": -0.01, "rev-vdW-DF2": -0.17, "RPBE": -0.01, "ωB97M-V on a cluster": -0.02}, "agreement": "The slab's 3 methods with dispersion agree on the sign, and span 0.16 eV, or 123% of r²SCAN+rVV10's value. CCSD(T) on a cluster has the opposite sign to r²SCAN+rVV10.", "zero_point_term_to_add_eV": {"r²SCAN+rVV10": 0.01}}, {"quantity": "reaction energy", "definition": "The energy of the products apart less that of the reactants apart. It's negative where the step releases energy. The surface after was relaxed from this path's end, and may not be in its lowest form.", "eV": {"r²SCAN+rVV10": -0.62, "CCSD(T) on a cluster": -0.45, "HSE06-D3(BJ)": -0.5, "rev-vdW-DF2": -0.95, "RPBE": -1.5, "ωB97M-V on a cluster": -0.49}, "agreement": "The slab's 3 methods with dispersion agree on the sign, and span 0.45 eV, or 73% of r²SCAN+rVV10's value. RPBE, without dispersion, has the same sign as r²SCAN+rVV10.", "zero_point_term_to_add_eV": {"r²SCAN+rVV10": 0.0}}, {"quantity": "reaction energy before anything leaves", "definition": "The energy of the path's end less that of the reactants apart.", "eV": {"r²SCAN+rVV10": -1.11, "CCSD(T) on a cluster": -0.82, "HSE06-D3(BJ)": -0.89, "rev-vdW-DF2": -1.3, "RPBE": -1.28, "ωB97M-V on a cluster": -0.9}, "agreement": "The slab's 3 methods with dispersion agree on the sign, and span 0.41 eV, or 37% of r²SCAN+rVV10's value. RPBE, without dispersion, has the same sign as r²SCAN+rVV10.", "zero_point_term_to_add_eV": {"r²SCAN+rVV10": 0.02}}, {"quantity": "desorption energy of what leaves", "definition": "The energy of the products apart less that of the path's end. It includes the surface's relaxation afterwards, and no barrier to it was searched for.", "eV": {"r²SCAN+rVV10": 0.49, "CCSD(T) on a cluster": 0.38, "HSE06-D3(BJ)": 0.38, "rev-vdW-DF2": 0.35, "RPBE": -0.22, "ωB97M-V on a cluster": 0.4}, "agreement": "The slab's 3 methods with dispersion agree on the sign, and span 0.14 eV, or 29% of r²SCAN+rVV10's value. RPBE, without dispersion, has the opposite sign to r²SCAN+rVV10.", "zero_point_term_to_add_eV": {"r²SCAN+rVV10": -0.02}}], "rate_constants": {"about": "log₁₀ of rates in s⁻¹ over one saddle at one site, by harmonic transition-state theory. Each takes its method's energies, and r²SCAN+rVV10's quantum vibrations of the atoms that the zero-point terms cover, with those under 50 cm⁻¹ raised to that. The spread is that of the methods with dispersion. It isn't the whole error, since tunnelling, other paths, anharmonic motion and the other atoms' entropy are left out. None is given where a barrier is too low for the theory, or from a molecule that the method binds by under 3kT. They haven't been checked against measurements, and aren't rates of growth or etching.", "tables": [{"of": "From the gas over the saddle. It's for a free site and an ideal gas at 1 Torr, and holds while adsorbed molecules mostly desorb again. None is given where they would mostly fill the site.", "rates": [{"celsius": 25, "log10_per_second": {"r²SCAN+rVV10": 2.8, "CCSD(T) on a cluster": -8.9, "HSE06-D3(BJ)": -3.4, "rev-vdW-DF2": null, "RPBE": 1.2, "ωB97M-V on a cluster": -4.4}}, {"celsius": 250, "log10_per_second": {"r²SCAN+rVV10": 3.3, "CCSD(T) on a cluster": -3.4, "HSE06-D3(BJ)": -0.3, "rev-vdW-DF2": null, "RPBE": 2.4, "ωB97M-V on a cluster": -0.8}}, {"celsius": 600, "log10_per_second": {"r²SCAN+rVV10": 3.6, "CCSD(T) on a cluster": -0.4, "HSE06-D3(BJ)": 1.5, "rev-vdW-DF2": null, "RPBE": 3.1, "ωB97M-V on a cluster": 1.2}}]}, {"of": "From the path's start over the saddle. The molecule can desorb instead, so this doesn't rank gases by how readily they react. Another stretch of the step rises by more than this barrier, so the whole step can be slower.", "rates": [{"celsius": 25, "log10_per_second": {"r²SCAN+rVV10": 8.8, "CCSD(T) on a cluster": null, "HSE06-D3(BJ)": null, "rev-vdW-DF2": null, "RPBE": null, "ωB97M-V on a cluster": null}}]}, {"of": "Backwards from the path's end over the saddle. The molecule can desorb instead, so this doesn't rank gases by how readily they react.", "rates": [{"celsius": 25, "log10_per_second": {"r²SCAN+rVV10": -7.4, "CCSD(T) on a cluster": -14.4, "HSE06-D3(BJ)": -10.0, "rev-vdW-DF2": -6.2, "RPBE": null, "ωB97M-V on a cluster": -11.2}, "spread_in_decades": 8.2}, {"celsius": 250, "log10_per_second": {"r²SCAN+rVV10": 1.0, "CCSD(T) on a cluster": -3.0, "HSE06-D3(BJ)": -0.5, "rev-vdW-DF2": 1.7, "RPBE": null, "ωB97M-V on a cluster": -1.1}, "spread_in_decades": 4.7}, {"celsius": 600, "log10_per_second": {"r²SCAN+rVV10": 5.5, "CCSD(T) on a cluster": 3.1, "HSE06-D3(BJ)": 4.6, "rev-vdW-DF2": 5.9, "RPBE": null, "ωB97M-V on a cluster": 4.2}, "spread_in_decades": 2.8}]}]}, "notes": ["A separate search over sites and conformers found no product of this equation alone that lies more than 0.05 eV below this path's."], "states": {"about": "All of these are r²SCAN+rVV10's, unless a key names another method. An atom's number is its place in the cell, and a bonded neighbour is any atom within about 1.3 times the sum of the covalent radii, which at a saddle can be a mere contact. Energies count from the surface before the step, with any arriving gas far away. An imaginary wavenumber is from DFT's curvature along a direction that the optimiser's model gave, so its size is a lower limit. Atoms' moments are Hirshfeld's. A slab's gap and edges are those of the whole thin slab at its k-points, surface states and underside included, so they aren't the material's own. Where a molecule has no bound empty level, its LUMO is a state of its box. The dipole is the whole cell's, and is positive where its positive end is on top.", "in_order": [{"state": "the surface before the step", "is": "a minimum", "lengths_Å": {"Si85–O78": 1.59}, "bonded_neighbours_Å": {"O78": "Si85 1.59, Si66 1.61", "Si85": "F133 1.56, F134 1.57, F120 1.57, O78 1.59"}, "bader_charges_e": {"O78": -1.68, "Si85": 3.39}, "gap_eV": {"r²SCAN+rVV10": 6.57, "HSE06-D3(BJ)": 7.75}, "band_edges_from_the_vacuum_eV": {"r²SCAN+rVV10": {"highest_filled": -9.24, "lowest_empty": -2.67}, "HSE06-D3(BJ)": {"highest_filled": -10.19, "lowest_empty": -2.44}}, "dipole_e_Å": -0.72, "angles_deg": {"Si85–O78–Si66": 168}}, {"state": "the arriving gas", "is": "an atom of F", "bonded_neighbours_Å": {"F136": "none"}, "bader_charges_e": {"F136": 0.0}, "moments_muB": {"molecule": 1.0, "F136": 1.0}}, {"state": "the path's start", "is": "a minimum", "energy_eV": -0.13, "lengths_Å": {"Si85–F136": 2.85, "Si85–O78": 1.59}, "bonded_neighbours_Å": {"O78": "Si85 1.59, Si66 1.61", "Si85": "F134 1.56, F120 1.57, F133 1.57, O78 1.59", "F136": "none"}, "bader_charges_e": {"O78": -1.68, "Si85": 3.39, "F136": -0.06}, "moments_muB": {"cell": 1.0, "F136": 0.93}, "gap_eV": {"r²SCAN+rVV10": 1.42, "HSE06-D3(BJ)": 3.23}, "dipole_e_Å": -0.79}, {"state": "the saddle", "is": "a saddle", "energy_eV": 0.06, "lengths_Å": {"Si85–F136": 2.01, "Si85–O78": 1.62}, "angles_deg": {"O78–Si85–F136": 163}, "imaginary_wavenumber_per_cm": 246, "bonded_neighbours_Å": {"O78": "Si66 1.61, Si85 1.62", "Si85": "F134 1.57, F120 1.58, F133 1.62, F136 2.01, O78 1.62", "F136": "Si85 2.01"}, "bader_charges_e": {"O78": -1.63, "Si85": 3.4, "F136": -0.27}, "moments_muB": {"cell": 1.0, "F136": 0.67, "F133": 0.25}, "gap_eV": {"r²SCAN+rVV10": 0.33, "HSE06-D3(BJ)": 1.63}, "dipole_e_Å": -0.67}, {"state": "the path's end", "is": "a minimum", "energy_eV": -1.11, "lengths_Å": {"Si85–F136": 1.56, "Si85–O78": 2.77}, "bonded_neighbours_Å": {"O78": "Si66 1.64", "Si85": "F136 1.56, F133 1.56, F134 1.56, F120 1.57", "F136": "Si85 1.56"}, "bader_charges_e": {"O78": -0.91, "Si85": 3.4, "F136": -0.85}, "moments_muB": {"cell": 1.0, "O78": 0.81}, "gap_eV": {"r²SCAN+rVV10": 1.97, "HSE06-D3(BJ)": 3.63}, "dipole_e_Å": -0.69}, {"state": "the surface after the step", "is": "a minimum", "bonded_neighbours_Å": {"O78": "Si66 1.65"}, "bader_charges_e": {"O78": -0.9}, "moments_muB": {"cell": 1.0, "O78": 0.83}, "gap_eV": {"r²SCAN+rVV10": 1.94, "HSE06-D3(BJ)": 3.61}, "band_edges_from_the_vacuum_eV": {"r²SCAN+rVV10": {"highest_filled": -8.94, "lowest_empty": -7.0}, "HSE06-D3(BJ)": {"highest_filled": -9.99, "lowest_empty": -6.38}}, "dipole_e_Å": -0.69}, {"state": "the leaving gas", "is": "a molecule of SiF₄", "lengths_Å": {"Si85–F136": 1.56}, "bonded_neighbours_Å": {"Si85": "F134 1.56, F136 1.56, F133 1.56, F120 1.56", "F136": "Si85 1.56"}, "bader_charges_e": {"Si85": 3.4, "F136": -0.85}, "homo_lumo_gap_eV": {"r²SCAN+rVV10": 10.51, "HSE06-D3(BJ)": 11.53}}]}, "structures": {"about": "Positions in Å of the reacting groups and the atoms that hold them, with the vacuum along +z. The minima and saddles are r²SCAN+rVV10's. The slab is periodic in its plane, so two bonded atoms may be printed a cell apart.", "the path's start": "Si66 -2.30 12.14 12.49; O78 -2.57 11.17 13.75; Si85 -2.99 10.47 15.11; F120 -4.46 10.84 15.53; F133 -2.04 10.99 16.26; F134 -2.87 8.92 14.96; F136 -2.86 9.62 17.83", "the saddle": "Si66 -2.31 12.11 12.52; O78 -2.59 11.16 13.78; Si85 -2.96 10.46 15.19; F120 -4.46 10.87 15.48; F133 -1.91 11.27 16.11; F134 -2.79 8.94 14.87; F136 -2.91 9.87 17.11", "the path's end": "Si66 -2.38 12.04 12.48; O78 -2.78 10.97 13.66; Si85 -3.10 10.01 16.24; F120 -4.53 10.50 15.79; F133 -2.07 11.17 16.18; F134 -2.69 8.78 15.36; F136 -3.22 9.54 17.72"}, "notes_on_the_results": {"doubts": ["Its highest filled level lies at its back."]}, "run_times": ["search for the lowest product with the learned potential PET-MAD and D3(BJ), 2 runs (135 to 136 atoms): 528 to 610 s each on 16 vCPUs (AMD EPYC).", "r²SCAN+rVV10 relaxation, with the learned potential PET-MAD choosing the steps, 8 runs (131 to 136 atoms): 36 to 1,133 s each on 16 vCPUs (AMD EPYC, Intel Xeon).", "r²SCAN+rVV10 single point, with a search for lower electronic states, 11 runs (131 to 136 atoms): 62 to 233 s each on 16 vCPUs (AMD EPYC, AMD EPYC 9755, Intel Xeon, Intel Xeon 6975P-C).", "r²SCAN+rVV10 relaxation of a molecule in the DFT code, with the learned potential PET-MAD choosing the steps, 4 runs (1 to 5 atoms): 11 to 25 s each on 8 vCPUs (AMD EPYC).", "r²SCAN+rVV10 single point of a molecule in the DFT code, with a search for lower electronic states, 4 runs (1 to 5 atoms): 17 to 23 s each on 8 vCPUs (AMD EPYC).", "relaxations with the learned potential PET-MAD and D3(BJ) (135 atoms): 583 s on 8 vCPUs (AMD EPYC).", "search for the step's paths with the learned potential PET-MAD and D3(BJ) (136 atoms): 1,355 s on 16 vCPUs (AMD EPYC).", "starts for a second search with the learned potential PET-MAD and D3(BJ) (136 atoms): 486 s on 8 vCPUs (AMD EPYC).", "searches for saddles and their ends with a learned potential, and not DFT (136 atoms): 177 s on one shared H100.", "r²SCAN+rVV10 search for saddles and their ends in the DFT code, with the learned potential PET-MAD choosing the steps (136 atoms): 5,407 s on 16 vCPUs (AMD EPYC).", "first guesses at the step's saddles with the learned potential PET-MAD and D3(BJ) (136 atoms): 522 s on 16 vCPUs (AMD EPYC).", "relaxations with a learned potential, and not DFT (131 atoms): 19 s on one shared H100.", "checks of the proposed structures with the learned potential PET-MAD and D3(BJ) (136 atoms): 72 s on 8 vCPUs (AMD EPYC).", "rev-vdW-DF2 single point of a molecule in the DFT code, with a search for lower electronic states, 2 runs (1 to 5 atoms): 17 s each on 8 vCPUs (AMD EPYC).", "RPBE single point of a molecule in the DFT code, with a search for lower electronic states, 2 runs (1 to 5 atoms): 8 to 10 s each on 8 vCPUs (AMD EPYC).", "HSE06-D3(BJ) single point of a molecule in the DFT code, with a search for lower electronic states, 2 runs (1 to 5 atoms): 10 to 16 s each on 8 vCPUs (AMD EPYC).", "rev-vdW-DF2 single point, with a search for lower electronic states (135 atoms): 96 s on 16 vCPUs (Intel Xeon).", "RPBE single point, with a search for lower electronic states (135 atoms): 31 s on 16 vCPUs (AMD EPYC).", "HSE06-D3(BJ) single point, with a search for lower electronic states (135 atoms): 14 s on one H100.", "rev-vdW-DF2 single points on 4 structures in the DFT code, with a search for lower electronic states (136 atoms): 584 s on 16 vCPUs (Intel Xeon).", "RPBE single points on 4 structures in the DFT code, with a search for lower electronic states (136 atoms): 169 s on 16 vCPUs (AMD EPYC).", "HSE06-D3(BJ) single points on 4 structures in the DFT code, with a search for lower electronic states (136 atoms): 65 s on one H100.", "r²SCAN+rVV10 force constants by finite differences in the DFT code, 5 runs (131 to 136 atoms): 430 to 1,357 s each on 16 vCPUs (AMD EPYC, Intel Xeon).", "r²SCAN+rVV10 force constants by finite differences in the DFT code, 2 runs (1 to 5 atoms): 24 to 86 s each on 8 vCPUs (AMD EPYC).", "search for open lines to the bond with the learned potential PET-MAD and D3(BJ) (136 atoms): 2,161 s on 16 vCPUs (AMD EPYC).", "r²SCAN+rVV10 search for a direct attack in the DFT code, with the learned potential PET-MAD choosing the steps, 5 runs (136 atoms): 1,349 to 4,625 s each on 16 vCPUs (AMD EPYC, Intel Xeon).", "single points of a molecule or a capped cluster in HSE06-D3(BJ), ωB97M-V, r²SCAN+rVV10, in a triple-zeta basis, in the DFT code, 7 runs (1 to 10 atoms): 3 to 36 s each on 8 vCPUs (AMD EPYC).", "CCSD(T) of a molecule or a capped cluster in a triple-zeta basis, with MP2 in a quadruple-zeta one, in the DFT code, 4 runs (9 to 10 atoms): 40 to 590 s each on 16 vCPUs (AMD EPYC, AMD EPYC 9755, Intel Xeon).", "CCSD(T) of a molecule or a capped cluster in a triple-zeta basis, with MP2 in a quadruple-zeta one, in the DFT code, 3 runs (1 to 5 atoms): 5 to 24 s each on 8 vCPUs (AMD EPYC)."]}